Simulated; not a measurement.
{"formula": "C8H7Br3N2O3", "space_group": "P-1", "property": "electric field gradients and quadrupole couplings", "method": {"name": "r²SCAN+rVV10", "program": "dft", "known_error": "In our tests on 74 crystals, 83 quadrupole couplings of various elements lay typically 10% from the measured ones, and within 25% four times in five, though small ones can be far off."}, "notes": ["The gradients are for atoms at rest. Vzz is the tensor's principal value of largest size. A coupling is the size of eQVzz/h, for the isotope's tabulated quadrupole moment Q (Stone, IAEA, INDC(NDS)-0833, 2021). A site's number counts its element's sites in the structure's order.", "Our tests had no ²H, and no ¹⁴N in a molecule. Where water or a CH₃, NH₃ or NH₄ group turns, a measured coupling is an average, and can be far smaller.", "The remaining notes are on the crystal's structure and ground state.", "In a crystal of molecules, the gap in r²SCAN+rVV10 was typically 35 to 45% narrower than by G₀W₀ in our tests."], "caution": "Some of these results are doubtful; see the notes after them.", "structure": {"cell": {"a": 6.643, "b": 7.725, "c": 11.691, "alpha": 89.77, "beta": 88.91, "gamma": 99.95}, "sites": [["C", "2i", 0.1335, 0.493, 0.1823], ["C", "2i", -0.0446, 0.16, 0.6302], ["C", "2i", -0.115, 0.6444, 0.9118], ["C", "2i", 0.0652, 0.7796, 0.4819], ["C", "2i", 0.1197, 0.324, 0.485], ["C", "2i", 0.1986, 0.4173, 0.38], ["C", "2i", 0.1522, 0.2297, 0.6624], ["C", "2i", 0.1025, 0.7386, 0.9245], ["H", "2i", -0.1699, 0.5826, 0.9938], ["H", "2i", 0.2123, 0.2579, 0.1054], ["H", "2i", -0.0396, 0.4083, 0.8377], ["H", "2i", 0.0774, 0.6465, 0.6985], ["H", "2i", 0.2914, 0.559, 0.1889], ["H", "2i", 0.0083, 0.8651, 0.0507], ["H", "2i", 0.3958, 0.3974, 0.5772], ["O", "2i", 0.1327, 0.8638, 0.0054], ["O", "2i", 0.3791, 0.4921, 0.3729], ["O", "2i", 0.246, 0.7089, 0.8676], ["N", "2i", -0.0693, 0.5844, 0.7073], ["N", "2i", 0.249, 0.327, 0.5754], ["Br", "2i", 0.2422, 0.9842, 0.2817], ["Br", "2i", 0.3034, 0.8314, 0.5659], ["Br", "2i", 0.2809, 0.1955, 0.7986]], "relaxed_in": "r²SCAN+rVV10", "starting_structure": "a measured one from the Crystallography Open Database"}, "values": {"sites": {"C1": {"Vzz_1e21_V_per_m2": 2.89, "asymmetry": 0.61}, "C2": {"Vzz_1e21_V_per_m2": 2.85, "asymmetry": 0.04}, "C3": {"Vzz_1e21_V_per_m2": 0.81, "asymmetry": 0.32}, "C4": {"Vzz_1e21_V_per_m2": 2.54, "asymmetry": 0.42}, "C5": {"Vzz_1e21_V_per_m2": 1.84, "asymmetry": 0.26}, "C6": {"Vzz_1e21_V_per_m2": 2.94, "asymmetry": 0.31}, "C7": {"Vzz_1e21_V_per_m2": 2.79, "asymmetry": 0.19}, "C8": {"Vzz_1e21_V_per_m2": -3.76, "asymmetry": 0.94}, "H1": {"Vzz_1e21_V_per_m2": 2.65, "asymmetry": 0.04, "isotope": "2H", "quadrupole_coupling_size_MHz": 0.183, "highest_NQR_line_MHz": 0.139}, "H2": {"Vzz_1e21_V_per_m2": 2.69, "asymmetry": 0.04, "isotope": "2H", "quadrupole_coupling_size_MHz": 0.186, "highest_NQR_line_MHz": 0.142}, "H3": {"Vzz_1e21_V_per_m2": 2.73, "asymmetry": 0.07, "isotope": "2H", "quadrupole_coupling_size_MHz": 0.189, "highest_NQR_line_MHz": 0.145}, "H4": {"Vzz_1e21_V_per_m2": 3.45, "asymmetry": 0.18, "isotope": "2H", "quadrupole_coupling_size_MHz": 0.239, "highest_NQR_line_MHz": 0.19}, "H5": {"Vzz_1e21_V_per_m2": 2.7, "asymmetry": 0.05, "isotope": "2H", "quadrupole_coupling_size_MHz": 0.187, "highest_NQR_line_MHz": 0.142}, "H6": {"Vzz_1e21_V_per_m2": 3.84, "asymmetry": 0.11, "isotope": "2H", "quadrupole_coupling_size_MHz": 0.265, "highest_NQR_line_MHz": 0.207}, "H7": {"Vzz_1e21_V_per_m2": 2.69, "asymmetry": 0.16, "isotope": "2H", "quadrupole_coupling_size_MHz": 0.186, "highest_NQR_line_MHz": 0.147}, "O1": {"Vzz_1e21_V_per_m2": 13.8, "asymmetry": 0.53, "isotope": "17O", "quadrupole_coupling_size_MHz": 8.55, "highest_NQR_line_MHz": 2.44}, "O2": {"Vzz_1e21_V_per_m2": -13.7, "asymmetry": 0.58, "isotope": "17O", "quadrupole_coupling_size_MHz": 8.48, "highest_NQR_line_MHz": 2.41}, "O3": {"Vzz_1e21_V_per_m2": -15.4, "asymmetry": 0.12, "isotope": "17O", "quadrupole_coupling_size_MHz": 9.53, "highest_NQR_line_MHz": 2.85}, "N1": {"Vzz_1e21_V_per_m2": -8.08, "asymmetry": 0.29, "isotope": "14N", "quadrupole_coupling_size_MHz": 3.99, "highest_NQR_line_MHz": 3.28}, "N2": {"Vzz_1e21_V_per_m2": -4.69, "asymmetry": 0.74, "isotope": "14N", "quadrupole_coupling_size_MHz": 2.32, "highest_NQR_line_MHz": 2.17}, "Br1": {"Vzz_1e21_V_per_m2": 79.3, "asymmetry": 0.01, "Vzz_axis": "towards a neighbouring C", "isotope": "79Br", "quadrupole_coupling_size_MHz": 592, "highest_NQR_line_MHz": 296}, "Br2": {"Vzz_1e21_V_per_m2": 79.9, "asymmetry": 0.04, "Vzz_axis": "towards a neighbouring C", "isotope": "79Br", "quadrupole_coupling_size_MHz": 596, "highest_NQR_line_MHz": 298}, "Br3": {"Vzz_1e21_V_per_m2": 78.7, "asymmetry": 0.07, "Vzz_axis": "towards a neighbouring C", "isotope": "79Br", "quadrupole_coupling_size_MHz": 587, "highest_NQR_line_MHz": 294}}}, "ground_state": {"method": "r²SCAN+rVV10", "program": "dft", "energy_above_hull_meV_per_atom": 272, "magnetic_order": "none"}, "notes_on_the_results": {"notes": ["By Löwdin's projections, Br1's p orbital along the axis of Vzz holds 1.17 electrons, and the two across it 1.94 each on average; Br2's p orbital along the axis of Vzz holds 1.16 electrons, and the two across it 1.93 each on average; Br3's p orbital along the axis of Vzz holds 1.17 electrons, and the two across it 1.92 each on average. These counts move charge from anions to cations, so they compare only between sites with like neighbours, and to about 0.03 electron. In our tests such counts followed large changes of a gradient, but not always those of about 10%.", "Where the asymmetry is near 1, Vzz's sign and axis say little.", "The remaining notes are on the crystal's structure and ground state.", "The crystal's relaxation moved far from the starting structure.", "Started from a learned potential's guess instead, DFT relaxes the crystal into another form, with space group P-1 and 12.29 Å³ per atom, which is 13 meV per atom lower, and which the energy above the hull doesn't count."]}, "run_times": {"this_property": ["r²SCAN+rVV10 single point with electric field gradients (46 atoms, 72 k-points): 27 s on 16 vCPUs (Intel Xeon).", "r²SCAN+rVV10 single point (46 atoms, 72 k-points): 40 s on 16 vCPUs (AMD EPYC).", "Together these used 18 vCPU-minutes."]}}